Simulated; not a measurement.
{"formula": "Cs2Rb3PuO6", "space_group": "C2/m", "property": "magnetic ground state among collinear orders", "method": {"name": "r²SCAN+U (U = 1 eV on Pu)", "program": "dft", "known_error": "Our tests don't give its error for the magnetic order of a compound of Np or Pu, and it can choose the wrong order, or give one to a crystal that really has none."}, "notes": ["The moments are spins alone, and a site's is that within a sphere whose radius is about 0.4 of its atom's shortest bond.", "A label such as O1 counts that element's sites, in the structure's order.", "The values with spin–orbit coupling rest on a further run, with no atom moved and the spins started along c. All the others leave it out. A small change in an actinide's spin doesn't show that the coupling matters little.", "The moments on plutonium are the spins alone, without the orbital moment, which opposes the spin and is usually as large or larger. The real moments on plutonium, and their order, may be quite different, or they may vanish.", "With spin–orbit coupling a gap in r²SCAN+U is usually too narrow, so it needn't be nearer the real one than the gap without."], "caution": "Some of these results are doubtful; see the notes after them.", "values": {"magnetic_order": "ferromagnetic", "kind_of_order_is_decided_in_this_method": false, "net_moment_μB_per_formula_unit": 1.0, "magnetisation_T": 0.044, "site_moments_μB": {"Pu": 1.31, "O1": -0.09, "O2": -0.09}, "with_spin_orbit": {"sizes_of_spin_moments_μB": {"Pu": 1.19}, "net_spin_moment_μB_per_formula_unit": 0.97}, "without_it_on_the_same_k_points": {"sizes_of_spin_moments_μB": {"Pu": 1.31}, "net_spin_moment_μB_per_formula_unit": 1.0}}, "structure": {"cell": {"a": 7.073, "b": 12.178, "c": 6.597, "beta": 111.65}, "sites": [["Cs", "4g", 0, 0.1674, 0], ["Rb", "2c", 0, 0, 0.5], ["Rb", "4h", 0, 0.34, 0.5], ["Pu", "2b", 0, 0.5, 0], ["O", "4i", 0.3299, 0, 0.1871], ["O", "8j", 0.181, 0.3829, 0.1952]], "relaxed_in": "r²SCAN+U (U = 1 eV on Pu)", "starting_structure": "a calculated one from the Alexandria database"}, "ground_state": {"method": "r²SCAN+U", "program": "dft", "energy_above_hull_meV_per_atom": 13}, "notes_on_the_results": {"notes": ["The lowest orders that were compared lie within 1 meV per magnetic atom of each other, so in this method the crystal would order only below about 10 K, if at all, unless other pairs of spins couple more strongly.", "The magnetic order is undecided, since the lowest states are too close to rank with confidence. One of them has opposed spins and no net moment, and the values are for another.", "This is the lowest state found from seven collinear starts. With the full k-points, and relaxed only where that promised a gain, the best other state, in which the share of Pu–Pu pairs that are opposed is none at 6.60 Å and half at 7.04 Å, lies within 0.1 meV per Pu of it.", "The electrons with a U may settle in several states, and this is the lowest that a search found in this cell."]}}